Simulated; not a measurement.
{"formula": "Fe3TiSb2(PO4)6", "space_group": "P1", "property": "band gap", "method": {"name": "HSE06, without phonons or spin–orbit coupling, but for the values that name the coupling", "program": "dft", "known_error": "In our tests on 44 magnetic insulators of 3d metals, HSE06 missed the measured gap, mostly an edge of absorption, by 0.7 eV on average, and was usually too wide."}, "notes": ["The least direct gap is taken within one spin.", "HSE06 can hold up moments and open a false gap in a compound that is really a metal, as many with one d electron or a mixed valence are.", "That is with the moments along c, and is only an estimate, since a magnet's band edges may be other states in the two methods.", "Coordinates of k are in the reciprocal axes of the conventional cell.", "The remaining notes are on the crystal's structure and ground state.", "r²SCAN+U can choose the wrong magnetic order, or give one to a crystal that really has none.", "With a U, an order of the d orbitals can distort a crystal far more than it really does."], "caution": "The crystal's structure or ground state is in some doubt; see the notes after the results.", "values": {"band_gap_eV": 1.01, "gap_type": "between opposite spins", "valence_top_at": "zone-boundary point k = (0, 0, 0.5)", "conduction_bottom_at": "zone-boundary point k = (0.5, 0, 0.5)", "least_direct_gap_eV": 1.02, "least_direct_gap_at": "zone-boundary point k = (0, 0, 0.5)", "band_gap_with_spin_orbit_eV": 1.01, "sizes_of_the_largest_moments_within_atomic_spheres_μB": {"Fe": 4.01, "O": 0.11}}, "structure": {"cell": {"a": 8.606, "b": 8.608, "c": 8.895, "alpha": 61.13, "beta": 61.55, "gamma": 60.01}, "sites": [["Fe", "1a", 0, 0, 0], ["Fe", "1a", 0.1929, 0.198, 0.4129], ["Fe", "1a", 0.7012, 0.7011, 0.8985], ["Ti", "1a", 0.4992, 0.5012, 0.4983], ["Sb", "1a", 0.3283, 0.3375, 0.9988], ["Sb", "1a", 0.8405, 0.8423, 0.4776], ["P", "1a", 0.104, 0.4032, 0.6872], ["P", "1a", 0.3211, 0.8962, 0.1817], ["P", "1a", 0.4036, 0.8091, 0.6832], ["P", "1a", 0.598, 0.32, 0.1882], ["P", "1a", 0.8081, 0.1045, 0.6872], ["P", "1a", 0.8918, 0.6, 0.1887], ["O", "1a", 0.0795, 0.2456, 0.8619], ["O", "1a", 0.091, 0.4326, 0.193], ["O", "1a", 0.1386, 0.3677, 0.5196], ["O", "1a", 0.141, 0.8995, 0.1885], ["O", "1a", 0.2486, 0.8189, 0.8577], ["O", "1a", 0.26, 0.4652, 0.6557], ["O", "1a", 0.2831, 0.095, 0.188], ["O", "1a", 0.3672, 0.9762, 0.5146], ["O", "1a", 0.3779, 0.7476, 0.3489], ["O", "1a", 0.4311, 0.2871, 0.1882], ["O", "1a", 0.4637, 0.6223, 0.6537], ["O", "1a", 0.4828, 0.8787, 0.0076], ["O", "1a", 0.5195, 0.3764, 0.3556], ["O", "1a", 0.5887, 0.8067, 0.6848], ["O", "1a", 0.6204, 0.2624, 0.6606], ["O", "1a", 0.6339, 0.4811, 0.0137], ["O", "1a", 0.7452, 0.5204, 0.3502], ["O", "1a", 0.7646, 0.1368, 0.2012], ["O", "1a", 0.8033, 0.9214, 0.6905], ["O", "1a", 0.8244, 0.0744, 0.8606], ["O", "1a", 0.8771, 0.6374, 0.0095], ["O", "1a", 0.8927, 0.766, 0.2052], ["O", "1a", 0.919, 0.5866, 0.6904], ["O", "1a", 0.9729, 0.1413, 0.5179]], "relaxed_in": "r²SCAN+U (U = 2.5 eV on Fe and 1.4 eV on Ti)", "starting_structure": "a calculated one from the Materials Project"}, "ground_state": {"method": "r²SCAN+U", "program": "dft", "energy_above_hull_meV_per_atom": 52, "band_gap_eV": 0.51, "band_gap_with_spin_orbit_eV": 0.51, "magnetic_order": "ferrimagnetic"}, "notes_on_the_results": {"notes": ["The valence top is in the minority spin, and the conduction bottom in the other.", "Spin–orbit coupling doesn't change the gap in r²SCAN+U on this structure, and so is taken not to change HSE06's.", "The remaining notes are on the crystal's structure and ground state.", "The crystal's relaxation began in space group R3 with 36 atoms in the primitive cell, and didn't keep that symmetry."]}, "run_times": {"this_property": ["HSE06 single point with band energies, 2 runs (36 atoms, 3×3×3 k-mesh, bands at 8 k-points, spin-polarised): 2.6 to 5.3 min each on 32 vCPUs (AMD EPYC).", "PBEsol+U single point, 2 runs (36 atoms, 8 k-points, spin-polarised): 43 s each on 4 vCPUs (AMD EPYC).", "PBEsol+U search for the lowest filling of the orbitals (36 atoms, 8 k-points, spin-polarised, light settings): 4.1 min on 4 vCPUs (AMD EPYC).", "Together these used 4.6 vCPU-hours."]}}